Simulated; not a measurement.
{"formula": "TlAgHfSe2S", "space_group": "P2_1/m", "property": "orbital make-up of the electronic states", "method": {"name": "r²SCAN+rVV10, with Löwdin's projections of the states", "program": "our DFT code", "known_error": "In our tests on 61 crystals, our DFT code and VASP agreed within 0.05 eV on a centre and 1 point on a share nine times in ten, but another choice of orbitals often changes a share by 10 to 60% of itself, and typically moves a centre by 0.1 eV, or by 0.3 for an early metal's d and 0.7 for a metal's p."}, "notes": ["Our DFT code projects the states on free atoms' orbitals, made orthogonal by Löwdin's method, and our own script averages over energy, so counts and shares are approximate.", "A shell's centre is the mean energy of the middle 80% of its filled states, over all its element's atoms, and its marks are the means around their 10% and 90% points. Its count includes its share of the bonds, so a formally empty shell has one too.", "Energies are from the valence-band top, and states are counted down to −12 eV, or −17 for Tl 6s, Tl 6p, Hf 5d, Se 4p and S 3p. A shell may have gaps between its marks, so its centre is a mean and needn't be a level. Weight in a distant band can pull a mark far out, and the centre too.", "The shares of the highest filled and the lowest empty state are means over any states that are degenerate with them. Those within 0.3 eV can differ, since a flatter band nearby can outweigh that state.", "The rest of the states lies in shells that aren't named, such as most elements' outer s, or in no orbital, as between the atoms. Most metals' empty p shells aren't projected on, so their neighbours' counts and shares take in part of that weight.", "These states are calculated without spin–orbit coupling, which would split Hf 5d, Se 4p and Tl 6p.", "The remaining notes are on the crystal's structure and ground state.", "r²SCAN+rVV10 puts Cu's and Ag's filled d levels too high, so such a compound's gap is typically 0.6 to 1.1 eV too narrow, and can close."], "values": {"filled_shells": {"Tl 6s": {"electrons_per_atom": 1.9, "centre_eV": -4.86, "lower_mark_eV": -6.5, "upper_mark_eV": -1.8}, "Tl 6p": {"electrons_per_atom": 0.9, "centre_eV": null, "lower_mark_eV": null, "upper_mark_eV": -1.6}, "Ag 4d": {"electrons_per_atom": 9.8, "centre_eV": -4.38, "lower_mark_eV": -5.4, "upper_mark_eV": -2.4}, "Hf 5d": {"electrons_per_atom": 2.7, "centre_eV": null, "lower_mark_eV": null, "upper_mark_eV": -1.5}, "Se 4p": {"electrons_per_atom": 4.6, "centre_eV": -2.74, "lower_mark_eV": -5.3, "upper_mark_eV": -1.0}, "S 3p": {"electrons_per_atom": 4.6, "centre_eV": -3.39, "lower_mark_eV": -5.3, "upper_mark_eV": -1.4}}, "shares_within_0.3_eV_of_the_valence_band_top_percent": {"Se 4p": 72, "Ag 4d": 14, "Hf 5d": 9, "S 3p": 4, "Tl 6p": 1, "the rest": 1}, "shares_within_0.3_eV_of_the_conduction_band_bottom_percent": {"Hf 5d": 72, "S 3p": 8, "Se 4p": 5, "Tl 6p": 2, "Ag 4d": 1, "the rest": 11}, "shares_of_the_highest_filled_state_percent": {"Se 4p": 75, "Ag 4d": 13, "Hf 5d": 7, "S 3p": 4, "Tl 6p": 1, "the rest": 1}, "shares_of_the_lowest_empty_state_percent": {"Hf 5d": 69, "S 3p": 9, "Se 4p": 6, "Tl 6p": 3, "Ag 4d": 1, "the rest": 12}}, "structure": {"cell": {"a": 8.098, "b": 3.847, "c": 9.807, "beta": 109.28}, "sites": [["Tl", "2e", 0.2408, 0.25, 0.21], ["Ag", "2e", 0.4361, 0.25, 0.8914], ["Hf", "2e", 0.8185, 0.25, 0.3497], ["Se", "2e", 0.3999, 0.25, 0.6196], ["Se", "2e", 0.7804, 0.25, 0.071], ["S", "2e", 0.9597, 0.25, 0.6275]], "relaxed_in": "r²SCAN+rVV10", "starting_structure": "a calculated one from the Open Quantum Materials Database"}, "ground_state": {"method": "r²SCAN+rVV10", "program": "our DFT code", "energy_above_hull_meV_per_atom": 0, "magnetic_order": "none"}, "notes_on_the_results": {"notes": ["Part of Tl 6p lies far down, among the s bands, which pull its lower mark down to −13.2 eV, and can pull its centre too, which comes out at −5.16 eV, so neither is given as a value.", "Part of Hf 5d lies far down, among the s bands, which pull its lower mark down to −11.3 eV, and can pull its centre too, which comes out at −4.03 eV, so neither is given as a value."]}, "run_times": {"this_property": ["Our DFT code, r²SCAN+rVV10 single point with density of states (12 atoms, 128 k-points, 720-point k-mesh for the density of states): 56 s on 16 vCPUs (Intel Xeon)."]}}